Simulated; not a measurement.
{"formula": "YZnF5", "space_group": "C2/c", "property": "refractive index and optical absorption", "method": {"name": "r²SCAN by independent particles, moved to HSE06's gap, without excitons, local fields, phonons or spin–orbit coupling", "program": "dft", "known_error": "In our tests on 54 crystals with direct gaps over 1.2 eV, it missed the refractive index measured below the gap by 3% on average, while Abbe numbers were about a quarter too high, and absorption near the edge was often only half the measured."}, "notes": ["The onsets rest on HSE06's gap, which is too narrow in such halides, and leave out excitons, which lower a real edge and so take back part of that error. In our tests on five, that gap lay from 1.5 eV under the measured edge of absorption to 0.3 above it.", "The remaining notes are on the crystal's structure and ground state.", "The gap of a halide in r²SCAN is typically 25 to 35% too narrow, by our tests."], "structure": {"cell": {"a": 8.953, "b": 6.641, "c": 7.505, "beta": 114.47}, "sites": [["Y", "4e", 0, 0.4451, 0.25], ["Zn", "4a", 0, 0, 0], ["F", "4e", 0, 0.1073, 0.25], ["F", "8f", 0.0108, 0.3134, 0.9648], ["F", "8f", 0.2391, 0.0275, 0.6247]], "relaxed_in": "r²SCAN", "starting_structure": "a calculated one from the Alexandria database"}, "values": {"refractive_index_at_long_wavelengths": 1.45, "electronic_permittivity": 2.11, "refractive_index_at_589_nm": 1.46, "refractive_index_at_589_nm_by_polarisation": {"along c": 1.45, "along b": 1.45, "perpendicular to the bc plane": 1.47}, "birefringence_at_long_wavelengths": 0.016, "birefringence_at_589_nm": 0.017, "abbe_number": 96, "onset_of_direct_absorption_at_1_per_μm_eV": 8.76, "onset_above_band_gap_eV": 1.05, "onset_of_direct_absorption_at_10_per_μm_eV": 9.66, "direct_absorption_at_589_nm_per_μm": 0, "efficiency_of_an_ideal_solar_cell_0.5_μm_thick_by_direct_absorption_percent": 0.0}, "ground_state": {"method": "r²SCAN", "program": "dft", "energy_above_hull_meV_per_atom": 65, "magnetic_order": "none"}, "notes_on_the_results": {"notes": ["Every transition is moved up by 1.78 eV, which makes the least direct gap 7.71 eV, as in HSE06. That is also its band gap.", "The transition across r²SCAN's least direct gap, at Γ, is forbidden or nearly so: its Kane energy 2|p|²/m is under 0.01 eV. The first transition at that point whose mean Kane energy is 1 eV or more lies 1.52 eV higher.", "Direct absorption that is under 1 per μm, but can still matter in a thick piece, begins at the least direct gap of 7.71 eV.", "Some polarisation reaches 1 per μm at 8.70 eV, and at 8.94 eV all of them do, a spread of 0.24 eV. The first polarisation lies perpendicular to the bc plane and the last along c, 90° apart.", "Up to 15 eV, the mean ε₂, smoothed, has peaks of 2.9 at 11.2 eV and 2.6 at 13.2 eV."]}, "run_times": {"this_property": ["HSE06 single point with band energies (14 atoms, 45 k-points, bands at 4 k-points): 21 s on 16 vCPUs (AMD EPYC).", "r²SCAN single point with independent-particle optics, 2 runs (14 atoms, 98 k-points): 21 s (1 k-point for the optics, 40 empty bands) and 3.4 min (57 empty bands) on 4 vCPUs (AMD EPYC).", "Together these used 20 vCPU-minutes."]}}